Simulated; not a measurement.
{"formula": "MgZrMo3O12", "space_group": "Pna2_1", "property": "band gap", "method": {"name": "HSE06, without phonons or spin–orbit coupling, but for the values that name the coupling", "program": "dft"}, "notes": ["HSE06's band edges were sought on its k-mesh, at points where the ground state's bands lie at or near their edges, and where its own levels pointed to a narrower gap. So a place that symmetry doesn't fix is usually taken from those bands, and is only rough.", "Coordinates of k are in the reciprocal axes of the conventional cell."], "structure": {"cell": {"a": 9.634, "b": 9.546, "c": 13.238}, "sites": [["Mg", "4a", 0.0351, 0, -0.0019], ["Zr", "4a", 0.0335, 0.4983, 0.26], ["Mo", "4a", 0.1115, 0.1362, 0.7329], ["Mo", "4a", 0.1285, 0.6574, 0.5224], ["Mo", "4a", 0.2483, 0.2253, 0.388], ["O", "4a", -0.0032, 0.939, 0.144], ["O", "4a", 0.0258, 0.582, 0.6229], ["O", "4a", 0.0726, 0.066, 0.8502], ["O", "4a", 0.0835, 0.3226, 0.7357], ["O", "4a", 0.0812, 0.5804, 0.4042], ["O", "4a", 0.1019, 0.8364, 0.5172], ["O", "4a", 0.1234, 0.1269, 0.4494], ["O", "4a", 0.1254, 0.6119, 0.8304], ["O", "4a", 0.1667, 0.3299, 0.2924], ["O", "4a", 0.1736, 0.8358, 0.9751], ["O", "4a", 0.1967, 0.1276, 0.0442], ["O", "4a", 0.2098, 0.5997, 0.2037]], "relaxed_in": "r²SCAN", "starting_structure": "a measured one from the Crystallography Open Database"}, "values": {"band_gap_eV": 4.98, "gap_type": "indirect, but nearly direct", "valence_top_at": "Γ", "conduction_bottom_at": "zone-boundary point k = (0.5, 0, 0)", "least_direct_gap_eV": 5.0, "least_direct_gap_at": "near k = (0.33, 0.11, 0)", "band_gap_with_spin_orbit_eV": 4.97}, "ground_state": {"method": "r²SCAN", "program": "dft", "energy_above_hull_meV_per_atom": 0, "band_gap_eV": 3.93, "magnetic_order": "none"}, "notes_on_the_results": {"notes": ["The gap with spin–orbit coupling is HSE06's, less the 0.01 eV that the coupling takes from the gap in r²SCAN on this structure."], "on_the_method": {"known_error": "In our tests on 35 oxides of early transition metals to which it gave over 4 eV, HSE06's gap was always wider than the measured one, mostly an edge of absorption, by 1.0 eV on average."}}, "run_times": {"this_property": ["HSE06 single point with band energies (68 atoms, 4 k-points, bands at 9 k-points): 2.4 min on 32 vCPUs (AMD EPYC).", "r²SCAN+SOC single point with band energies (68 atoms, 8 k-points, with a search for the band edges over many further k-points): 13 min on 16 vCPUs (AMD EPYC).", "Together these used 4.7 vCPU-hours.", "Of these, the runs added for a study of the band edges with spin–orbit coupling (methods run: r²SCAN+SOC) used 3.4 vCPU-hours.", "A calculation may also rest on runs that weren't added for it."]}}